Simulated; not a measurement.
{"formula": "AgZnGaTe3", "space_group": "Cm", "property": "infrared spectrum", "method": {"name": "r²SCAN+rVV10, from the harmonic vibrations at Γ and the Born charges, with the response to a field in r²SCAN", "program": "dft", "known_error": "In our tests of r²SCAN on 200 measured infrared and Raman lines of 41 crystals, half of the frequencies were within 1.6% and nine in ten within 7%, soft ones worst, but no intensity was compared with a measurement."}, "notes": ["By symmetry, the optical modes are 10A′ + 5A″, seen in both Raman and infrared spectra.", "Only a few kinds of bond are examined in naming a mode's motion, so it may also stretch others.", "The lines are at their harmonic, transverse frequencies. Stability away from Γ wasn't calculated. Intensities are areas, averaged over directions and for a mole of the formula as it's written. A relative one has the largest as 100. Brackets give the direction of the field that is absorbed. Only the main shares of the kinetic energy are given.", "The values leave out spin–orbit coupling.", "The remaining notes are on the crystal's structure and ground state.", "r²SCAN+rVV10 puts Cu's and Ag's filled d levels too high, so such a compound's gap is typically 0.6 to 1.1 eV too narrow, and can close.", "With spin–orbit coupling a gap in r²SCAN+rVV10 is usually too narrow, so it needn't be nearer the real one than the gap without."], "caution": "Some of these results are doubtful; see the notes after them.", "values": {"infrared_active_lines": 15, "strongest_line_cm-1": 178, "its_intensity_km_per_mol": 138, "total_intensity_km_per_mol": 767, "highest_polar_longitudinal_frequency_cm-1": 232, "lines": [{"frequency_cm-1": 31, "symmetry": "A″ (∥ b)", "relative_intensity": 0, "raman_active": true, "kinetic_energy": "Te 48%, Ag 38%"}, {"frequency_cm-1": 55, "symmetry": "A″ (∥ b)", "relative_intensity": 0, "raman_active": true, "kinetic_energy": "Te 56%, Ga 24%, Zn 19%"}, {"frequency_cm-1": 61, "symmetry": "A′ (⊥ b)", "relative_intensity": 0, "raman_active": true, "kinetic_energy": "Ag 43%, Te 37%"}, {"frequency_cm-1": 68, "symmetry": "A′ (⊥ b)", "relative_intensity": 0, "raman_active": true, "kinetic_energy": "Te 40%, Ag 30%, Zn 17%"}, {"frequency_cm-1": 114, "symmetry": "A′ (⊥ b)", "relative_intensity": 4, "raman_active": true, "kinetic_energy": "Te 75%"}, {"frequency_cm-1": 124, "symmetry": "A′ (⊥ b)", "relative_intensity": 9, "raman_active": true, "kinetic_energy": "Te 41%, Ag 38%"}, {"frequency_cm-1": 130, "symmetry": "A′ (⊥ b)", "relative_intensity": 18, "raman_active": true, "kinetic_energy": "Te 54%, Ag 38%"}, {"frequency_cm-1": 135, "symmetry": "A″ (∥ b)", "relative_intensity": 19, "raman_active": true, "kinetic_energy": "Te 56%, Ag 44%"}, {"frequency_cm-1": 143, "symmetry": "A′ (⊥ b)", "relative_intensity": 0, "raman_active": true, "kinetic_energy": "Te 97%"}, {"frequency_cm-1": 169, "symmetry": "A′ (⊥ b)", "relative_intensity": 65, "raman_active": true, "kinetic_energy": "Zn 56%, Te 40%", "motion": "stretches Zn–Te"}, {"frequency_cm-1": 170, "symmetry": "A″ (∥ b)", "relative_intensity": 86, "raman_active": true, "kinetic_energy": "Ga 58%, Te 41%", "motion": "stretches Ga–Te"}, {"frequency_cm-1": 178, "symmetry": "A″ (∥ b)", "relative_intensity": 100, "raman_active": true, "kinetic_energy": "Zn 58%, Te 39%", "motion": "stretches Zn–Te"}, {"frequency_cm-1": 189, "symmetry": "A′ (⊥ b)", "relative_intensity": 88, "raman_active": true, "kinetic_energy": "Zn 65%, Te 32%", "motion": "stretches Zn–Te"}, {"frequency_cm-1": 207, "symmetry": "A′ (⊥ b)", "relative_intensity": 70, "raman_active": true, "kinetic_energy": "Ga 68%, Te 31%", "motion": "stretches Ga–Te"}, {"frequency_cm-1": 222, "symmetry": "A′ (⊥ b)", "relative_intensity": 97, "raman_active": true, "kinetic_energy": "Ga 68%, Te 31%", "motion": "stretches Ga–Te"}]}, "structure": {"cell": {"a": 14.475, "b": 4.325, "c": 6.264, "beta": 115.54}, "sites": [["Ag", "2a", 0, 0, 0], ["Zn", "2a", 0.3327, 0, 0.3272], ["Ga", "2a", 0.6645, 0, 0.6748], ["Te", "2a", 0.1719, 0, 0.4286], ["Te", "2a", 0.4971, 0, 0.7254], ["Te", "2a", 0.8269, 0, 0.0819]], "relaxed_in": "r²SCAN+rVV10", "starting_structure": "a calculated one, made by putting other elements into a structure from the Materials Project or the Crystallography Open Database and relaxing it with the learned potential PET-OMat"}, "ground_state": {"method": "r²SCAN+rVV10", "program": "dft", "energy_above_hull_meV_per_atom": 17, "magnetic_order": "none"}, "notes_on_the_results": {"notes": ["The second strongest line, at 222 cm⁻¹, is 97% as strong as the strongest, so a small error could make them change places.", "The Born charges, as means over directions and each element's atoms, are 1.05 for Ag, 2.07 for Zn, 2.57 for Ga and −1.90 for Te. A line's dipole needn't follow from the mean Born charges, since their principal values run from −2.66 to −1.25 for Te."]}, "run_times": {"this_property": ["r²SCAN+rVV10 finite-difference Γ-point phonons with their ground state (6 atoms, 192 k-points): 92 s on 16 vCPUs (AMD EPYC).", "r²SCAN DFPT permittivity and Born charges with their ground state (6 atoms, 192 k-points, further k-points of its own for the field's response): 87 s on 16 vCPUs (Intel Xeon).", "Together these used 48 vCPU-minutes."]}}